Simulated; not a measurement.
{"series": "Ions by the loss of X from Sn(OMe)X3, in the gas", "what_changes": "the ligand X", "about": "These values are gathered from the members' own records, and the series may have further members that aren't given here. A pair of members is compared in the methods that have both. The methods disagree on it if two put it in opposite orders, each by more than any stated margin, and it's otherwise too close to tell if one is within that margin. Signs are counted likewise. A percentage is null where the mean size is within the margin. Agreement between methods doesn't show that they're right.", "quantities": [{"quantity": "the threshold at 0 K of dissociative attachment, with the electron on what is lost, in eV", "methods_and_checks": ["A threshold is the least energy that an electron has to bring for the parts at rest, with no barrier or resonance calculated, and a negative one means that the step gives out energy. Single points in PySCF, in a triple-zeta basis with diffuse functions (quadruple zeta for CCSD(T)), on ωB97X-D3(BJ) structures, with a shared spin–orbit shift and, unless the value is vertical, zero-point energy. A member may never have been made. Each ion has the lowest form that any start reached. Other isomers weren't searched for, and may lie lower. Thresholds of attachment aren't checked against measurements."], "members": [{"member": "e⁻ + SnH3(OMe) → SnH2(OMe) + H⁻ (X = H)", "ωB97M-V": 2.37, "PBE0-D3(BJ)": 2.42, "r²SCAN-D4": 2.31, "B2GP-PLYP-D3(BJ)": 2.55, "CCSD(T)": 2.44}, {"member": "e⁻ + SnMe3(OMe) → SnMe2(OMe) + CH3⁻ (X = Me)", "ωB97M-V": 2.89, "PBE0-D3(BJ)": 2.9, "r²SCAN-D4": 2.74, "B2GP-PLYP-D3(BJ)": 2.92, "CCSD(T)": 2.92}, {"member": "e⁻ + SnCl3(OMe) → SnCl2(OMe) + Cl⁻ (X = Cl)", "ωB97M-V": 0.01, "PBE0-D3(BJ)": -0.02, "r²SCAN-D4": -0.1, "B2GP-PLYP-D3(BJ)": 0.02, "CCSD(T)": 0.11}], "agreement": {"margin": 0.05, "all methods": {"on_each_member's_sign": {"agree": 2, "disagree": 1}, "on_each_pair's_order": {"agree": 3, "disagree": 0}}, "PBE0-D3(BJ) against ωB97M-V": {"on_each_member's_sign": {"agree": 2, "disagree": 0, "too_close_to_tell": 1}, "on_each_pair's_order": {"agree": 3, "disagree": 0}, "mean_difference": 0.01, "mean_absolute_difference_as_percent_of_the_mean_size": 1.7, "mean_absolute_difference_in_changes_between_members_as_percent_of_their_mean_size": 2.8}, "r²SCAN-D4 against ωB97M-V": {"on_each_member's_sign": {"agree": 2, "disagree": 0, "too_close_to_tell": 1}, "on_each_pair's_order": {"agree": 3, "disagree": 0}, "mean_difference": -0.107, "mean_absolute_difference_as_percent_of_the_mean_size": 6.1, "mean_absolute_difference_in_changes_between_members_as_percent_of_their_mean_size": 3.1}, "B2GP-PLYP-D3(BJ) against ωB97M-V": {"on_each_member's_sign": {"agree": 2, "disagree": 0, "too_close_to_tell": 1}, "on_each_pair's_order": {"agree": 3, "disagree": 0}, "mean_difference": 0.0733, "mean_absolute_difference_as_percent_of_the_mean_size": 4.2, "mean_absolute_difference_in_changes_between_members_as_percent_of_their_mean_size": 5.9}, "CCSD(T) against ωB97M-V": {"on_each_member's_sign": {"agree": 2, "disagree": 0, "too_close_to_tell": 1}, "on_each_pair's_order": {"agree": 3, "disagree": 0}, "mean_difference": 0.0667, "mean_absolute_difference_as_percent_of_the_mean_size": 3.8, "mean_absolute_difference_in_changes_between_members_as_percent_of_their_mean_size": 2.4}}}, {"quantity": "the threshold at 0 K of dissociative ionisation, in eV", "methods_and_checks": ["A threshold is the least energy that an electron has to bring for the parts at rest, with no barrier or resonance calculated, and a negative one means that the step gives out energy. Single points in PySCF, in a triple-zeta basis with diffuse functions (quadruple zeta for CCSD(T)), on ωB97X-D3(BJ) structures, with a shared spin–orbit shift and, unless the value is vertical, zero-point energy. A member may never have been made. Each ion has the lowest form that any start reached. Other isomers weren't searched for, and may lie lower. The check that follows covers only the members that are marked as within it. On 16 measured thresholds of dissociative ionisation (of halomethanes, three hydrides and three carbonyls), ωB97M-V is off by a mean of 0.25 eV (2.1%), which passes the limit of 3% that was set beforehand, as do its trends."], "members": [{"member": "e⁻ + SnH3(OMe) → SnH2(OMe)⁺ + H + 2 e⁻ (X = H)", "ωB97M-V": 10.43, "PBE0-D3(BJ)": 10.34, "r²SCAN-D4": 10.39, "B2GP-PLYP-D3(BJ)": 10.31, "CCSD(T)": 10.45}, {"member": "e⁻ + SnMe3(OMe) → SnMe2(OMe)⁺ + CH3 + 2 e⁻ (X = Me)", "ωB97M-V": 9.46, "PBE0-D3(BJ)": 9.34, "r²SCAN-D4": 9.2, "B2GP-PLYP-D3(BJ)": 9.34, "CCSD(T)": 9.49}, {"member": "e⁻ + SnCl3(OMe) → SnCl2(OMe)⁺ + Cl + 2 e⁻ (X = Cl)", "ωB97M-V": 11.92, "PBE0-D3(BJ)": 11.85, "r²SCAN-D4": 11.89, "B2GP-PLYP-D3(BJ)": 11.82, "CCSD(T)": 11.9}], "agreement": {"margin": 0.05, "all methods": {"on_each_member's_sign": {"agree": 3, "disagree": 0}, "on_each_pair's_order": {"agree": 3, "disagree": 0}}, "PBE0-D3(BJ) against ωB97M-V": {"on_each_member's_sign": {"agree": 3, "disagree": 0}, "on_each_pair's_order": {"agree": 3, "disagree": 0}, "mean_difference": -0.0933, "mean_absolute_difference_as_percent_of_the_mean_size": 0.9, "mean_absolute_difference_in_changes_between_members_as_percent_of_their_mean_size": 2.0}, "r²SCAN-D4 against ωB97M-V": {"on_each_member's_sign": {"agree": 3, "disagree": 0}, "on_each_pair's_order": {"agree": 3, "disagree": 0}, "mean_difference": -0.11, "mean_absolute_difference_as_percent_of_the_mean_size": 1.0, "mean_absolute_difference_in_changes_between_members_as_percent_of_their_mean_size": 9.3}, "B2GP-PLYP-D3(BJ) against ωB97M-V": {"on_each_member's_sign": {"agree": 3, "disagree": 0}, "on_each_pair's_order": {"agree": 3, "disagree": 0}, "mean_difference": -0.113, "mean_absolute_difference_as_percent_of_the_mean_size": 1.1, "mean_absolute_difference_in_changes_between_members_as_percent_of_their_mean_size": 0.8}, "CCSD(T) against ωB97M-V": {"on_each_member's_sign": {"agree": 3, "disagree": 0}, "on_each_pair's_order": {"agree": 3, "disagree": 0}, "mean_difference": 0.01, "mean_absolute_difference_as_percent_of_the_mean_size": 0.2, "mean_absolute_difference_in_changes_between_members_as_percent_of_their_mean_size": 2.0}}}, {"quantity": "the threshold at 0 K of dissociative attachment, with the electron on what remains, in eV", "methods_and_checks": ["A threshold is the least energy that an electron has to bring for the parts at rest, with no barrier or resonance calculated, and a negative one means that the step gives out energy. Single points in PySCF, in a triple-zeta basis with diffuse functions (quadruple zeta for CCSD(T)), on ωB97X-D3(BJ) structures, with a shared spin–orbit shift and, unless the value is vertical, zero-point energy. A member may never have been made. Each ion has the lowest form that any start reached. Other isomers weren't searched for, and may lie lower. Thresholds of attachment aren't checked against measurements."], "members": [{"member": "e⁻ + SnH3(OMe) → SnH2(OMe)⁻ + H (X = H)", "ωB97M-V": 0.94, "PBE0-D3(BJ)": 0.88, "r²SCAN-D4": 0.87, "B2GP-PLYP-D3(BJ)": 0.9, "CCSD(T)": 0.94}, {"member": "e⁻ + SnMe3(OMe) → SnMe2(OMe)⁻ + CH3 (X = Me)", "ωB97M-V": 1.0, "PBE0-D3(BJ)": 0.99, "r²SCAN-D4": 0.77, "B2GP-PLYP-D3(BJ)": 0.94, "CCSD(T)": 0.97}, {"member": "e⁻ + SnCl3(OMe) → SnCl2(OMe)⁻ + Cl (X = Cl)", "ωB97M-V": -0.24, "PBE0-D3(BJ)": -0.19, "r²SCAN-D4": -0.18, "B2GP-PLYP-D3(BJ)": -0.31, "CCSD(T)": -0.23}], "agreement": {"margin": 0.05, "all methods": {"on_each_member's_sign": {"agree": 3, "disagree": 0}, "on_each_pair's_order": {"agree": 2, "disagree": 1}}, "PBE0-D3(BJ) against ωB97M-V": {"on_each_member's_sign": {"agree": 3, "disagree": 0}, "on_each_pair's_order": {"agree": 3, "disagree": 0}, "mean_difference": -0.00667, "mean_absolute_difference_as_percent_of_the_mean_size": 5.5, "mean_absolute_difference_in_changes_between_members_as_percent_of_their_mean_size": 8.9}, "r²SCAN-D4 against ωB97M-V": {"on_each_member's_sign": {"agree": 3, "disagree": 0}, "on_each_pair's_order": {"agree": 2, "disagree": 1}, "mean_difference": -0.08, "mean_absolute_difference_as_percent_of_the_mean_size": 16.5, "mean_absolute_difference_in_changes_between_members_as_percent_of_their_mean_size": 23.4}, "B2GP-PLYP-D3(BJ) against ωB97M-V": {"on_each_member's_sign": {"agree": 3, "disagree": 0}, "on_each_pair's_order": {"agree": 2, "disagree": 0, "too_close_to_tell": 1}, "mean_difference": -0.0567, "mean_absolute_difference_as_percent_of_the_mean_size": 7.8, "mean_absolute_difference_in_changes_between_members_as_percent_of_their_mean_size": 2.4}, "CCSD(T) against ωB97M-V": {"on_each_member's_sign": {"agree": 3, "disagree": 0}, "on_each_pair's_order": {"agree": 2, "disagree": 0, "too_close_to_tell": 1}, "mean_difference": -0.00667, "mean_absolute_difference_as_percent_of_the_mean_size": 1.8, "mean_absolute_difference_in_changes_between_members_as_percent_of_their_mean_size": 3.2}}}]}